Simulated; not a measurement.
{"subject": "A step of wet etching: the Si–H bond of SiH(GeH₃)₂–H, attacked in water by H₃O⁺ (hydrolysis), with 3 further water molecules", "context": "The cluster is a free molecule that stands for one site of SiGe, with no lattice to hold it. The etchant is met in acid baths. Clusters and etchants are crossed systematically, so this needn't be a workable etch, and one step's rate isn't a film's etch rate.", "cluster_smiles": "[GeH3][SiH:1]([GeH3])[H:2]", "etchant_smiles": "[OH3+:3]", "numbered_atoms": "1 is the centre, 2 leaves it, and 3 or an atom like it attacks. Protons on N, O, S and halogens are free to move, so the names are of the starting forms.", "total_charge": 1, "method": {"search": "A learned potential (OrbMol-v2), with a correction for the solvent that we fitted to DFT, searched at random for the complexes, intermediates and saddles, with protons passing directly or by way of the other molecules. It kept only paths on which the named etchant breaks the named bond, though a water may bind the centre too, and which leave the cluster's other bonds whole. So an attack by another of the molecules, on another bond or on a capping group may be faster. Most of that search ran on a quicker network that we taught to copy the potential, which then refined the lowest. All structures are closed shells, so no path by way of radicals, or of the solid's own electrons and holes, was searched.", "structures_and_vibrations": "B3LYP-D4 in PySCF, in a C-PCM continuum of water with SMD's radii (but at least 2 Å for metals), then converged the lowest candidates, followed each saddle downhill to both its ends by relaxations in short steps, and gave the vibrations, by differences of its forces. Its basis is def2-SVP on H to F, and def2-TZVP on heavier atoms without the main groups' f functions, with diffuse functions on N, chalcogens and halogens. Every structure, vibration and energy here is from DFT or beyond. ", "energies": "Final energies are single points by PySCF, in the def2-TZVPD basis with density fitting, in SMD's continuum of water at 25 °C, with SMD18's radii for Br and I and at least 2 Å for each metal. Elements past Kr have def2's scalar-relativistic core potentials, and there is no other relativity, no spin–orbit coupling and no counterpoise correction. The second continuum is C-PCM, with 1.2 times the van der Waals radii (1.32 Å for H, and at least 2.4 Å for metals) and no surface tensions. The values in a vacuum are on the same structures. There most ions with two or more negative charges don't bind their last electrons, which only the basis holds in. CCSD(T) is a composite estimate of its basis limit in a vacuum, with ωB97M-V's solvation energy added: Hartree–Fock in quadruple zeta, MP2's correlation extrapolated from triple and quadruple zeta (both by PySCF), and Psi4's DLPNO-CCSD(T) less its local MP2 in triple zeta, with its normal cut-offs, but for a tight one on pairs and looser ones on triples. The bases are jun-cc-pV(n+d)Z for H, B to F and Al to Cl, cc-pwCVnZ for the d block, and aug-cc-pwCVnZ less its highest diffuse shell for the heavier p block, with core potentials from Cu on. The d block's outer cores and the heavier p block's d shells are correlated, and other cores are frozen. On 14 small reactions of ours, the local approximation was 0.014 eV (0.6% of their mean size) from canonical CCSD(T) on average, and at most 0.04 eV (3%), and bound every complex a little too weakly.", "charges_and_bond_orders": "Charges, Wiberg's bond orders (both in intrinsic atomic orbitals) and frontier levels are ωB97M-V's in SMD. Atoms are numbered by their lines in that point's own structure, and angles are in degrees.", "free_energies": "A free energy adds to each method's energy the zero-point and thermal terms of a rigid rotor and harmonic oscillator, with Grimme's free-rotor entropy for soft modes, at 1 mol/L. Each state is the lowest arrangement that was found for it, with no symmetry number or entropy of conformers, so values are for one bond. Changes of conformer and of hydrogen bonds, the moves of protons away from an intermediate's centre or within the reactants' and products' complexes, and a metal's uptake of water are all taken to be fast.", "barriers_and_rates": "The barrier is the largest rise in free energy along the path, from the separate reactants, their complex, or any intermediate that is reached before that rise's top. B3LYP-D4, with estimated thermal terms, judges which minima off the path are so reached. But where such a minimum seemed deep enough to raise the barrier, and its way in lay within about 30 kJ/mol of that top, ωB97M-V at 25 °C settles it for all methods. Every method's barrier is along the path that is lowest by ωB97M-V, which needn't be its own lowest. Rates are Eyring's, with no tunnelling or recrossing. The continuum is that of pure water at 25 °C at every temperature, which is a rough stand-in for a hot or concentrated bath, and its own entropy is counted in the energy. Bringing molecules together costs a gas's entropy here, so a barrier from the separate reactants probably grows too fast with temperature, by roughly 15 kJ/mol in 100 K, and these rates give no reliable activation energy."}, "known_errors": "These calculations missed their check against measurements, in every method. On 31 measured rates of molecules in water, ωB97M-V's barriers are 13 kJ/mol (17%) off on average, which is over a hundredfold in rate. It orders 49 of 53 clearly different pairs of molecules' rates rightly, but its differences are about as far off as the measured ones are large. Against 19 etch rates of Si, Ge and their compounds, each taken as one site's barrier, it's 27 kJ/mol (30%) off, and orders only 16 of 21 clear pairs rightly, so it doesn't predict selectivities. Its 22 activation energies are 30 kJ/mol (51%) too low on average. No molecule tested an oxidation, fluoride's attack on Si, or any bond of Si or Ge but Si–O, and nothing tested HfO₂, ZrO₂, a low-k film or any III–V compound but AlN. For Si–Si and Si–H bonds, ωB97M-V's barriers are 4 kJ/mol (5%) off on average against five etch rates of silicon, in baths with no oxidant. H₃O⁺ has to stay beside the bond, and one of its own few waters attacks, so its barrier is probably higher than in a bath. Water's own path also runs in such a bath, so a barrier above water's doesn't mean that this etchant slows the step. In our own tests, three new searches in place of the one, with an earlier and less thorough way of following them up, moved 102 barriers by 4 kJ/mol (6%) on average, 13 of them by over 10, and by at most 26. Converging and vibrating the structures again in a triple-zeta basis on every atom moved 21 smaller cases' barriers by 1.2 kJ/mol (1.4%) on average, and by at most 4. The forces leave out the grid's response. Adding it, on a finer grid, moved 34 structures' free energies by 0.3 kJ/mol on average (0.4% of a typical barrier), and by at most 3.", "separate_reactants": {"about": "The zero of every level is the cluster alone at 1 mol/L, and the etchant together with its waters at 1 mol/L, each in the continuum.", "cluster": {"centre": "Si2", "centre's_charge": 0.28, "centre's_neighbours": [{"atoms": "Si2–H7", "group": "H, which leaves", "length_ang": 1.488, "bond_order": 0.96, "charge": -0.12}, {"atoms": "Si2–Ge1", "group": "GeH₃", "length_ang": 2.391, "bond_order": 1.0, "charge": 0.23, "angle_from_the_leaving_atom": 110}, {"atoms": "Si2–Ge3", "group": "GeH₃", "length_ang": 2.39, "bond_order": 1.0, "charge": 0.23, "angle_from_the_leaving_atom": 110}, {"atoms": "Si2–H8", "group": "H", "length_ang": 1.488, "bond_order": 0.96, "charge": -0.12, "angle_from_the_leaving_atom": 108}], "highest_filled_eV": -9.557, "lowest_empty_eV": 1.316}, "etchant_with_its_waters": {"molecules": "H₃O⁺ + 3 H₂O", "highest_filled_eV": -12.24, "imaginary_modes_counted_as_real_per_cm": ["30i"]}}, "mechanism": "direct: no adduct of the new group was found to lie on the path", "lowest_path_found": [{"point": "the reactants' complex", "molecules": "Ge₂SiH₈ + H₃O⁺ + 3 H₂O", "free_energy_at_25_C_kJ_per_mol": {"ωB97M-V": 33.7, "PBE0-D3(BJ)": 29.2, "r²SCAN-D4": 34.5, "LC-ωPBE-D3(BJ)": 32.1, "ωB97M-V in C-PCM": 54.0}, "energy_without_thermal_terms_by_ωB97M-V_kJ_per_mol": -24.1, "centre": "Si2", "centre's_charge": 0.28, "centre's_neighbours": [{"atoms": "Si2–H4", "group": "H, which leaves", "length_ang": 1.484, "bond_order": 0.96, "charge": -0.12}, {"atoms": "Si2–Ge1", "group": "GeH₃", "length_ang": 2.393, "bond_order": 1.0, "charge": 0.24, "angle_from_the_leaving_atom": 109}, {"atoms": "Si2–Ge3", "group": "GeH₃", "length_ang": 2.392, "bond_order": 1.0, "charge": 0.24, "angle_from_the_leaving_atom": 109}, {"atoms": "Si2–H12", "group": "H", "length_ang": 1.489, "bond_order": 0.96, "charge": -0.11, "angle_from_the_leaving_atom": 107}], "imaginary_modes_counted_as_real_per_cm": ["7i"]}, {"point": "saddle 1", "what": "Between the two ends of its descents, Si2–O5 forms, Si2–H4 breaks, H16 moves from O5 to O6, H17 moves from O7 to O8 and H24 moves from O8 to H4.", "unstable_mode_per_cm": "691i", "that_mode_mostly_changes": ["O8–H24", "H4–H24"], "free_energy_at_25_C_kJ_per_mol": {"ωB97M-V": 135.9, "PBE0-D3(BJ)": 129.0, "r²SCAN-D4": 124.5, "LC-ωPBE-D3(BJ)": 134.2, "ωB97M-V in C-PCM": 151.7}, "energy_without_thermal_terms_by_ωB97M-V_kJ_per_mol": 80.8, "centre": "Si2", "centre's_charge": 0.51, "centre's_neighbours": [{"atoms": "Si2–H4", "group": "H₂, which leaves", "length_ang": 1.726, "bond_order": 0.39, "charge": -0.19}, {"atoms": "Si2–Ge1", "group": "GeH₃", "length_ang": 2.395, "bond_order": 0.98, "charge": 0.23, "angle_from_the_leaving_atom": 93}, {"atoms": "Si2–Ge3", "group": "GeH₃", "length_ang": 2.394, "bond_order": 0.98, "charge": 0.24, "angle_from_the_leaving_atom": 93}, {"atoms": "Si2–O5", "group": "OH₂", "length_ang": 2.018, "bond_order": 0.33, "charge": -0.71, "hydrogen_bonds_accepted": 0, "angle_from_the_leaving_atom": 172}, {"atoms": "Si2–H12", "group": "H", "length_ang": 1.479, "bond_order": 0.93, "charge": -0.11, "angle_from_the_leaving_atom": 84}], "other_changing_bonds": [{"atoms": "H4–H24", "length_ang": 0.952, "bond_order": 0.44}, {"atoms": "O8–H24", "length_ang": 1.309, "bond_order": 0.35}], "other_imaginary_modes_counted_as_real_per_cm": ["14i"]}, {"point": "the products' complex", "molecules": "Ge₂SiH₈O + H₃O⁺ + H₂ + 2 H₂O", "free_energy_at_25_C_kJ_per_mol": {"ωB97M-V in C-PCM": 1.0}, "energy_without_thermal_terms_by_ωB97M-V_kJ_per_mol": -46.5, "centre": "Si2", "centre's_charge": 0.74, "centre's_neighbours": [{"atoms": "Si2–H4", "group": "H₂, which leaves", "length_ang": 4.457, "bond_order": 0, "charge": 0.01}, {"atoms": "Si2–Ge1", "group": "GeH₃", "length_ang": 2.389, "bond_order": 0.98, "charge": 0.22}, {"atoms": "Si2–Ge3", "group": "GeH₃", "length_ang": 2.394, "bond_order": 0.96, "charge": 0.2}, {"atoms": "Si2–O5", "group": "OH", "length_ang": 1.694, "bond_order": 0.7, "charge": -0.85, "hydrogen_bonds_accepted": 1}, {"atoms": "Si2–H12", "group": "H", "length_ang": 1.488, "bond_order": 0.92, "charge": -0.14}]}], "barrier": {"range_over_the_methods_kJ_per_mol": 27.2, "that_range_as_percent_of_ωB97M-V's_barrier": 20, "by_ωB97M-V_it_runs": "from the separate reactants to saddle 1", "its_parts_by_ωB97M-V_kJ_per_mol": {"energy_in_a_vacuum": 80.3, "the_continuum": 0.6, "zero_point_energy": 1.2, "thermal_enthalpy": -1.4, "minus_T_times_entropy": 55.3}, "the_same_rise_by_the_structures'_B3LYP-D4_kJ_per_mol": 143.1}, "rates": [{"celsius": 25, "barrier_by_ωB97M-V_kJ_per_mol": 135.9, "log10_of_the_rate_per_second_with_1_mol_per_L_of_etchant": {"ωB97M-V": -11.0, "PBE0-D3(BJ)": -9.8, "r²SCAN-D4": -9.0, "LC-ωPBE-D3(BJ)": -10.7, "ωB97M-V in C-PCM": -13.8}, "log10_of_the_dilute_rate_constant_from_the_separate_reactants_by_ωB97M-V_L_per_mol_s": -11.0}, {"celsius": 80, "barrier_by_ωB97M-V_kJ_per_mol": 145.9, "log10_of_the_rate_per_second_with_1_mol_per_L_of_etchant": {"ωB97M-V": -8.7, "PBE0-D3(BJ)": -7.7, "r²SCAN-D4": -7.0, "LC-ωPBE-D3(BJ)": -8.5, "ωB97M-V in C-PCM": -11.0}}, {"celsius": 160, "barrier_by_ωB97M-V_kJ_per_mol": 160.3, "log10_of_the_rate_per_second_with_1_mol_per_L_of_etchant": {"ωB97M-V": -6.4, "PBE0-D3(BJ)": -5.5, "r²SCAN-D4": -5.0, "LC-ωPBE-D3(BJ)": -6.2, "ωB97M-V in C-PCM": -8.3}}], "net_reaction": {"about": "That bond's reaction with the neutral reagent, between separate molecules in the continuum with no explicit water, each at 1 mol/L but for water, which is pure. Against eight measured equilibria, ωB97M-V's net reactions are 28 kJ/mol (109%) too favourable for the four in which HF replaces a borate's OH, and 6 (47%) off on average for the rest.", "smiles": "O + [GeH3][SiH2][GeH3] >> O[SiH]([GeH3])[GeH3] + [H][H]", "free_energy_at_25_C_kJ_per_mol": {"ωB97M-V": -44.1, "PBE0-D3(BJ)": -37.1, "r²SCAN-D4": -49.0, "LC-ωPBE-D3(BJ)": -40.0, "CCSD(T)": -42.7, "ωB97M-V in C-PCM": -51.6}, "energy_without_thermal_terms_by_ωB97M-V_kJ_per_mol": -31.4}, "starts_in_the_search": 10231, "series": ["Si–H, with H or GeH₃ on the centre, in which what changes is the number of GeH₃ groups on the centre", "MH–H with two M′H₃ groups, in which what changes is the elements M and M′", "SiH(GeH₃)₂–H with each etchant"], "structures_ang": {"the separate cluster": ["Ge -1.961 -0.333 0.190", "Si 0.163 0.576 0.803", "Ge 1.845 -0.081 -0.761", "H -2.370 0.162 -1.212", "H -1.897 -1.874 0.157", "H -3.062 0.081 1.189", "H 0.534 0.108 2.167", "H 0.075 2.062 0.844", "H 1.973 -1.617 -0.805", "H 3.225 0.506 -0.394", "H 1.476 0.410 -2.177"], "the reactants' complex": ["Ge 1.614 0.910 2.093", "Si -0.170 -0.647 1.748", "Ge 0.520 -2.663 0.660", "H -1.228 0.002 0.935", "O 1.596 0.238 -1.823", "O -2.408 -1.015 -1.587", "O -0.850 1.021 -1.902", "O -1.252 2.787 -0.063", "H 2.590 0.934 0.898", "H 2.427 0.554 3.354", "H 1.050 2.339 2.265", "H -0.768 -0.993 3.067", "H 1.555 -2.384 -0.450", "H -0.694 -3.357 0.001", "H 1.160 -3.647 1.660", "H 2.057 0.675 -1.087", "H 0.124 0.704 -1.854", "H 1.633 -0.708 -1.600", "H -1.963 -1.777 -1.179", "H -2.741 -1.344 -2.438", "H -1.005 1.706 -1.160", "H -1.459 0.214 -1.758", "H -0.580 2.762 0.640", "H -1.208 3.689 -0.421"], "saddle 1": ["Ge 1.918 -0.220 -0.810", "Si -0.152 0.951 -1.087", "Ge -2.021 0.522 0.346", "H 0.380 2.286 -0.132", "O -0.847 -0.418 -2.397", "O -0.847 -2.854 -1.478", "O 0.816 -0.435 2.751", "O 0.993 2.100 2.035", "H 2.544 -0.497 -2.193", "H 2.925 0.568 0.048", "H 1.650 -1.580 -0.130", "H -0.267 1.958 -2.164", "H -2.138 1.591 1.448", "H -3.326 0.492 -0.474", "H -1.845 -0.857 1.018", "H -0.867 -1.381 -2.074", "H 0.915 1.135 2.318", "H -0.432 -0.420 -3.277", "H -0.143 -2.890 -0.809", "H -1.663 -3.052 -0.990", "H -0.030 -0.805 2.447", "H 1.489 -0.956 2.284", "H 0.318 2.587 2.540", "H 0.629 2.175 0.780"], "the products' complex": ["Ge 2.109 -0.711 -0.986", "Si 0.969 -1.354 1.013", "Ge -0.862 -2.830 0.562", "H -3.150 0.157 1.794", "O 0.422 0.091 1.707", "O 1.497 3.115 -1.018", "O -0.481 1.981 0.163", "O -1.805 0.645 -1.580", "H 3.137 0.404 -0.698", "H 2.853 -1.932 -1.562", "H 1.110 -0.198 -2.039", "H 1.908 -1.999 1.971", "H -0.328 -4.184 0.052", "H -1.713 -3.080 1.824", "H -1.781 -2.239 -0.528", "H -0.067 0.043 2.546", "H -0.126 1.286 0.807", "H 0.320 2.428 -0.298", "H 2.252 2.506 -1.090", "H 1.836 3.880 -0.526", "H -1.751 -0.297 -1.341", "H -1.024 1.471 -0.545", "H -2.574 -0.037 1.338", "H -2.753 0.852 -1.567"]}, "run_times": ["search by a learned potential (OrbMol-v2) plus a model of solvation (24 atoms): 663 s on 32 vCPUs (AMD EPYC).", "convergence of saddles, with the descents to their ends, by B3LYP-D4 in C-PCM water, in PySCF (24 atoms): 564 s on 8 vCPUs (Intel Xeon).", "relaxation of the lowest candidates by B3LYP-D4 in C-PCM water, in PySCF, 2 runs (24 atoms): 360 to 521 s each on 8 vCPUs (AMD EPYC, Intel Xeon).", "vibrations by B3LYP-D4 in C-PCM water, in PySCF, 3 runs (24 atoms): 579 to 829 s each on 16 vCPUs (AMD EPYC, Intel Xeon).", "search by a learned potential (OrbMol-v2) plus a model of solvation, 3 runs (11 to 13 atoms): 15 to 310 s each on 16 vCPUs (AMD EPYC, Intel Xeon).", "relaxation of the lowest candidates by B3LYP-D4 in C-PCM water, in PySCF, 5 runs (2 to 13 atoms): 12 to 107 s each on 4 vCPUs (AMD EPYC).", "vibrations by B3LYP-D4 in C-PCM water, in PySCF, 5 runs (2 to 13 atoms): 4 to 295 s each on 4 vCPUs (AMD EPYC, Intel Xeon).", "search by a learned potential (OrbMol-v2) plus a model of solvation, 2 runs (2 to 3 atoms): 10 to 13 s each on 4 vCPUs (AMD EPYC).", "def2-TZVPD single points in PySCF, in four functionals in SMD water, and in ωB97M-V also in C-PCM and a vacuum, 8 runs (2 to 24 atoms): 5 to 605 s each on 4 vCPUs (AMD EPYC, Intel Xeon)."]}